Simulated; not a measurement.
{"formula": "Zn4TeSe3", "space_group": "R3m", "property": "Seebeck coefficient against doping and temperature", "of": {"carriers": "electrons"}, "method": {"name": "Boltzmann equation at a constant relaxation time, on HSE06's bands with spin–orbit coupling, as our own script fitted them to its levels and r²SCAN's", "program": "The DFT code and BoltzTraP2 26.3.1", "known_error": "In our tests on 16 doped crystals with gaps under 1 eV in r²SCAN, it missed 66 measured coefficients by 20 μV/K in the median, and nine in ten by under 70."}, "notes": ["BoltzTraP2 interpolated the bands from 104 k-points that symmetry leaves distinct, and misses further points near the edges by about 1 meV.", "Each mass is that of one parabolic band with as many electrons and the same conductivity or Seebeck coefficient.", "The values without an axis are for grains of all orientations side by side.", "While one sign of carrier conducts, the coefficient depends on how the relaxation time changes with energy, and not on its length. The second set of values has scattering in proportion to the density of states, which in doped crystals missed measurements by more, nearly always falling short, and sometimes had the wrong sign.", "The highest power factor is sought among the dopings of 10¹⁷ to 10²¹ per cm³ that give the coefficient the carriers' own sign, and leave the Fermi level within 0.5 eV of the gap.", "Doping only moves the Fermi level in the static crystal's bands, which is crude at 10²¹ per cm³. Phonon drag and polarons are left out, and whether the crystal can be so doped or so heated isn't calculated.", "The remaining notes are on the crystal's structure and ground state.", "Without spin–orbit coupling, a narrow gap in r²SCAN+rVV10 of a compound of Sb, Te, Hg or Tl can be too wide as well as too narrow.", "With spin–orbit coupling a gap in r²SCAN+rVV10 is usually too narrow, so it needn't be nearer the real one than the gap without."], "caution": "Some of these results are doubtful; see the notes after them.", "structure": {"cell": {"a": 4.07, "c": 39.843}, "sites": [["Zn", "3a", 0, 0, 0], ["Zn", "3a", 0, 0, 0.2418], ["Zn", "3a", 0, 0, 0.4943], ["Zn", "3a", 0, 0, 0.7469], ["Te", "3a", 0, 0, 0.3077], ["Se", "3a", 0, 0, 0.061], ["Se", "3a", 0, 0, 0.5557], ["Se", "3a", 0, 0, 0.8083]], "relaxed_in": "r²SCAN+rVV10", "starting_structure": "a calculated one from the Alexandria database"}, "values": {"net_doping_per_cm3": [1e+18, 1e+19, 1e+20, 1e+21], "seebeck_coefficient_microvolt_per_K": {"300 K": [-242, -87, -23, null], "600 K": [-331, -152, -46, null], "900 K": [-387, -200, -69, null]}, "seebeck_coefficient_with_scattering_by_density_of_states_microvolt_per_K": {"300 K": [-193, -53, -6, null], "600 K": [-277, -104, -14, null], "900 K": [-328, -144, -23, null]}, "seebeck_coefficient_by_axis_microvolt_per_K": {"a": {"300 K": [-242, -87, -24, null], "600 K": [-332, -153, -47, null], "900 K": [-388, -201, -71, null]}, "c": {"300 K": [-241, -86, -21, null], "600 K": [-330, -151, -43, null], "900 K": [-385, -198, -64, null]}}, "conductivity_over_relaxation_time_1e18_per_ohm_m_s": {"300 K": [0.2, 1.8, 13, null], "600 K": [0.18, 1.7, 13, null], "900 K": [0.17, 1.6, 13, null]}, "conductivity_over_relaxation_time_by_axis_1e18_per_ohm_m_s": {"a": {"300 K": [0.2, 1.8, 14, null], "600 K": [0.18, 1.7, 13, null], "900 K": [0.17, 1.7, 13, null]}, "c": {"300 K": [0.2, 1.8, 13, null], "600 K": [0.18, 1.7, 12, null], "900 K": [0.17, 1.6, 12, null]}}, "undoped_seebeck_coefficient_microvolt_per_K": {"900 K": -350}, "undoped_seebeck_coefficient_with_scattering_by_density_of_states_microvolt_per_K": {"900 K": -662}, "undoped_seebeck_coefficient_by_axis_microvolt_per_K": {"a": {"900 K": -203}, "c": {"900 K": -810}}, "undoped_conductivity_over_relaxation_time_1e18_per_ohm_m_s": {"900 K": 0.0016}, "undoped_conductivity_over_relaxation_time_by_axis_1e18_per_ohm_m_s": {"a": {"900 K": 0.0019}, "c": {"900 K": 0.0012}}, "undoped_carriers_of_each_sign_per_cm3": {"900 K": 7000000000000000.0}, "fermi_level_above_the_conduction_band_bottom_eV": {"300 K": [0.0, 0.11, 0.46, null], "600 K": [-0.07, 0.09, 0.45, null], "900 K": [-0.15, 0.05, 0.44, null]}, "conductivity_mass_in_electron_masses": {"300 K": [0.14, 0.15, 0.21, null], "600 K": [0.15, 0.16, 0.22, null], "900 K": [0.17, 0.17, 0.22, null]}, "seebeck_mass_in_electron_masses": {"300 K": [0.14, 0.14, 0.16, null], "600 K": [0.14, 0.14, 0.17, null], "900 K": [0.15, 0.15, 0.17, null]}, "highest_power_factor_over_relaxation_time_1e10_W_per_m_K2_s": {"300 K": 1.5, "600 K": 4.0, "900 K": 7.3}, "doping_at_that_power_factor_per_cm3": {"300 K": 4e+18, "600 K": 1e+19, "900 K": 3e+19}, "seebeck_coefficient_at_that_power_factor_microvolt_per_K": {"300 K": -132, "600 K": -135, "900 K": -134}, "gap_of_these_bands_eV": 1.24}, "ground_state": {"method": "r²SCAN+rVV10", "program": "dft", "energy_above_hull_meV_per_atom": 23, "magnetic_order": "none"}, "notes_on_the_results": {"notes": ["The bands are r²SCAN's, corrected by a fit to HSE06's own levels at 43 k-points. Near the edges the fit misses a point that is left out of it by about 1 meV, on average.", "The bands have a gap of 1.24 eV, against a gap of 0.78 eV in r²SCAN with spin–orbit coupling.", "Within 0.3 eV of their bottom, the conduction bands have minima at Γ (one valley).", "The undoped values hang on the gap, and the coefficient above all on the assumption that electrons and holes have the same relaxation time. At 900 K they hold only for a perfect crystal, since a real one's defects can outnumber so few carriers. At 300 and 600 K the gap is too wide for the sums to give them.", "A null Seebeck coefficient at one doping is where the Fermi level would lie over 0.5 eV beyond the gap, which wasn't calculated."]}, "run_times": {"this_property": ["r²SCAN single point, 2 runs (8 atoms): 8 s (64 k-points) and 9 s (256 k-points) on 4 vCPUs.", "r²SCAN single point with band energies, 2 runs (8 atoms, 64 k-points): 7 s (bands at 3 k-points) and 22 s (bands at 48 k-points) on 4 vCPUs (Intel Xeon).", "r²SCAN+SOC single point with band energies, 4 runs (8 atoms, 64 k-points): from 11 s (bands at 18 k-points) to 18 s (bands at 42 k-points) on 16 vCPUs (AMD EPYC), summing to 63 s.", "r²SCAN+SOC single point with band energies (8 atoms, 64 k-points, bands at 4 k-points): 17 s on 4 vCPUs (AMD EPYC).", "Gaussian-process model of a hybrid's correction to the bands, 3 runs: 1 to 2 s each on 4 vCPUs (AMD EPYC), summing to 5 s.", "HSE06+SOC single point with band energies, 2 runs (8 atoms, 16 k-points, light settings): 2.7 min (bands at 17 k-points) and 3.3 min (bands at 22 k-points) on 16 vCPUs (AMD EPYC).", "BoltzTraP2, band interpolation and Boltzmann transport (8 atoms, 12 bands, 104 irreducible k-points): 13 s on 4 vCPUs (AMD EPYC).", "BoltzTraP2, band interpolation and search for valleys (8 atoms, 12 bands, 104 irreducible k-points): 9 s on 4 vCPUs (AMD EPYC).", "Together these used 2.0 vCPU-hours."]}}